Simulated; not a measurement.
{"material": "amorphous SiO₂/largely crystalline HfO₂ with an oxide layer of 50% Gd and 50% La", "family": "dipole layers between amorphous silica and largely crystalline hafnia", "design": {"dopant": "La", "codopant": "Gd", "share": 50}, "added_cations_1e14_per_cm2": {"Gd": 3.63, "La": 3.63}, "method": "Learned potentials made this structure. NEP89 quenched the two films, and PET-MAD relaxed them, and then, with every mass set to 25 u, melted the middle of the stack at 5000 K, held it at 3200 K for 4.5 ps, cooled it to 1400 K in 9 ps and then to 100 K, and relaxed it. r²SCAN in VASP at 420 eV (PAW, Γ point, dipole correction) then relaxed it for up to 12 steps, towards 0.12 eV/Å. Atoms tagged 0 stayed where the potentials put them, and those tagged 2 moved as one body. A threshold shift is the vacuum step of a blank, which is the same stack with a layer of HfO₂, less this stack's. The learned potential is poor for open 4f shells, so it melted Y in place of Gd, and only the DFT relaxation tells the two apart. There Gd is trivalent, with its 4f electrons held in the core, so their levels are left out of the gap. Our DFT code has no PAW file of Eu, Gd or Yb with 4f in the core, so VASP calculated these cells. The undoped ones are our DFT code's.", "check_against_measurements": "This method missed its check: for six elements, differences between mean shifts were 0.32 V off, where 0.25 was allowed and predicting no change gives 0.44. That supports a large change's direction, and not its size. The other quantities are unchecked. Measured with Gd alone, in other stacks: about −0.35 V from a cap of unknown dose, though +0.11 V without the gate's silicon overlayer (Caraveo-Frescas et al., Applied Physics Letters, 2012).", "limits": "There is no silicon channel, gate metal or fixed charge, and the layer was put at the interface by hand. The potentials have no explicit long-range electrostatics. PET-MAD's energies favour large dipoles more than r²SCAN's do, so it probably exaggerates differences between layers. The slab's free faces can set its gap. The melt's height is fixed by an assumed volume for each oxide, which the added thickness mostly repeats.", "note": "This is one small glass. Its step scatters from glass to glass by 0.6 to 1.2 V, depending on the layer, so only the mean of many is a prediction. A state's shares are of its weight inside VASP's PAW spheres, and another division would give other shares.", "zero_of_the_shifts": "The blank only adds HfO₂ to HfO₂, which should shift nothing, yet its vacuum step lies 0.26 ± 0.05 V from that of the stack with no layer, for an unknown cause. So the zero of these shifts is unsure by about that much, and those from the blank were mostly more negative than the measured ones.", "threshold_shift_of_all_cells_V": {"mean": -0.617, "standard_error": 0.077, "cells": 128, "mean_from_the_stack_with_no_layer": -0.352}, "r2SCAN": {"vacuum_step_hafnia_less_silica_eV": -0.523, "slab_gap_eV": 4.316, "highest_filled_state_shares": {"Si": 0.0, "O": 0.93, "Hf": 0.07, "La": 0.0, "Gd": 0.0}, "lowest_empty_state_shares": {"Si": 0.0, "O": 0.14, "Hf": 0.81, "La": 0.04, "Gd": 0.01}, "threshold_shift_V": -1.559, "largest_force_left_eV_per_angstrom": 0.272, "dopants": {"Gd": {"effective_coordination_number": 5.45, "oxygen_bond_angstrom": 2.298, "share_of_its_oxygens_on_Si": 0.52, "share_of_its_oxygens_on_Hf": 0.52}, "La": {"effective_coordination_number": 5.13, "oxygen_bond_angstrom": 2.428, "share_of_its_oxygens_on_Si": 0.5, "share_of_its_oxygens_on_Hf": 0.55}}, "Si_O_Si_bridges": 42, "oxygens_on_one_Si": 12, "O_O_bonds": 0}, "structure_from_the_learned_potentials": {"cell_angstrom": [10.5, 10.5, 29.0], "elements": "Si Si Si O O Si O Si O O O O O Si O Si O Si O O O Si O O Si O O O O O Si Si Si O Si Si O Si O O O O Si O Si O O O O O Si Si O O O Si Si O O O Si O O Si O O O O O O O O Hf O O O Hf O O O O O O O O O O O Hf Hf O O O O Hf O Hf Hf Hf Hf Hf O O O O Hf O Hf O Hf Hf O O O O Hf O O Hf O Hf Hf Hf O O Hf Hf O Hf Hf O O O O Hf O O O O O O O O O O La O O O O O O O O O O La Gd La O Gd Gd La Gd", "tags": "10000010011110101010001000001111110011000001101000111111111011110110100012221221221222211111122111212121121212221121112221122111221221211122122111111111111111111111", "positions_angstrom": [[5.705, 5.748, 12.55], [4.351, 6.326, 8.624], [2.448, 8.462, 7.776], [2.838, 4.144, 5.936], [7.627, 9.33, 5.078], [5.653, 1.527, 7.525], [5.204, 0.696, 8.823], [7.677, 0.293, 5.772], [6.146, 0.677, 6.206], [3.048, 2.67, 12.255], [8.403, 7.715, 12.031], [3.773, 6.566, 10.116], [5.57, 7.195, 11.818], [7.079, 5.138, 5.878], [4.743, 0.695, 12.84], [1.261, 4.443, 6.185], [2.419, 4.223, 10.244], [0.442, 7.311, 6.126], [4.61, 9.063, 10.356], [1.574, 8.473, 6.392], [0.241, 3.421, 5.384], [9.214, 2.897, 5.7], [9.714, 5.552, 11.935], [8.537, 1.519, 5.041], [8.112, 7.9, 5.708], [5.745, 7.101, 8.466], [7.882, 7.853, 7.329], [10.353, 6.924, 7.577], [0.409, 1.232, 11.366], [8.73, 2.589, 11.931], [0.182, 7.437, 9.076], [9.168, 8.978, 11.355], [8.349, 6.217, 11.387], [0.658, 6.081, 9.86], [7.291, 6.694, 8.318], [4.309, 4.074, 6.614], [3.053, 7.926, 12.307], [6.625, 10.399, 16.415], [3.362, 9.729, 8.124], [4.557, 2.524, 6.926], [8.149, 4.062, 5.316], [8.451, 0.153, 7.19], [8.473, 1.536, 8.058], [9.642, 8.357, 9.908], [4.067, 10.29, 9.473], [7.405, 5.312, 7.47], [1.462, 8.415, 9.053], [3.285, 7.091, 7.69], [7.002, 2.208, 8.128], [9.685, 7.836, 5.274], [4.189, 7.742, 11.189], [9.732, 2.182, 10.741], [7.972, 6.338, 9.776], [2.347, 5.149, 12.796], [10.255, 0.799, 13.957], [0.552, 0.287, 12.673], [3.373, 1.105, 12.088], [9.072, 1.336, 9.524], [8.281, 10.258, 11.514], [4.376, 4.826, 8.049], [3.119, 4.202, 11.738], [7.233, 5.288, 12.165], [4.698, 4.646, 11.872], [1.013, 4.501, 9.444], [0.984, 4.418, 7.805], [3.23, 0.702, 10.518], [2.196, 0.284, 12.969], [9.368, 2.627, 7.298], [6.53, 9.733, 14.923], [7.318, 6.586, 5.143], [1.026, 5.926, 5.548], [5.529, 4.662, 5.688], [9.04, 0.987, 18.67], [3.724, 6.316, 22.136], [6.212, 1.07, 23.895], [3.724, 9.816, 22.138], [6.088, 2.986, 19.88], [6.254, 6.317, 21.938], [1.007, 6.312, 21.959], [4.953, 4.592, 20.332], [6.211, 4.568, 23.893], [3.412, 1.062, 23.956], [2.281, 7.358, 18.878], [8.651, 8.064, 23.959], [0.966, 4.563, 23.916], [6.212, 8.073, 23.888], [8.981, 2.809, 22.144], [5.283, 0.902, 16.431], [3.899, 7.924, 18.047], [0.042, 5.987, 15.944], [5.16, 8.016, 20.188], [7.626, 7.151, 18.81], [1.194, 6.895, 14.566], [6.253, 9.823, 21.934], [2.263, 6.314, 23.539], [10.202, 2.727, 18.149], [0.978, 6.159, 19.78], [8.893, 4.329, 18.608], [10.099, 1.061, 22.439], [6.023, 9.767, 19.671], [7.504, 9.814, 23.523], [2.141, 5.529, 16.634], [1.008, 9.814, 21.958], [4.844, 2.88, 18.243], [5.41, 1.076, 20.232], [2.263, 2.812, 23.538], [5.518, 6.011, 14.113], [10.096, 4.561, 22.441], [10.148, 10.127, 17.829], [7.504, 6.314, 23.526], [2.263, 9.814, 23.539], [8.981, 9.812, 22.142], [10.228, 7.787, 20.142], [2.58, 0.4, 16.277], [6.256, 2.812, 21.936], [1.128, 2.722, 19.817], [7.468, 4.623, 19.989], [8.017, 9.924, 19.468], [7.504, 2.811, 23.525], [3.411, 8.063, 23.955], [4.842, 4.566, 22.42], [3.412, 4.467, 17.741], [6.203, 6.214, 19.818], [1.008, 2.808, 21.957], [3.727, 2.815, 22.14], [9.243, 8.392, 18.527], [3.566, 1.201, 17.89], [10.225, 4.48, 20.32], [4.842, 8.067, 22.417], [4.844, 1.066, 22.419], [2.346, 2.796, 17.32], [0.967, 8.065, 23.916], [8.65, 4.561, 23.957], [4.916, 6.176, 18.189], [10.097, 8.064, 22.441], [10.311, 5.746, 18.096], [10.129, 1.328, 20.315], [9.347, 7.631, 16.674], [0.968, 1.065, 23.916], [8.654, 1.06, 23.958], [7.893, 0.868, 16.68], [8.981, 6.313, 22.147], [3.41, 4.565, 23.954], [7.602, 2.518, 18.647], [4.538, 4.36, 16.034], [7.198, 6.889, 16.044], [4.202, 9.842, 18.564], [7.304, 2.849, 14.426], [2.518, 1.406, 19.562], [10.427, 3.487, 10.045], [3.904, 7.876, 16.04], [7.687, 4.746, 17.047], [0.116, 9.21, 12.206], [10.496, 3.995, 15.263], [2.211, 4.5, 19.497], [8.828, 5.994, 14.764], [3.917, 9.853, 14.769], [8.92, 4.118, 13.641], [7.268, 0.923, 13.172], [6.448, 9.206, 17.52], [6.359, 3.073, 16.374], [3.353, 5.927, 14.871], [0.625, 1.826, 16.003], [1.034, 6.896, 12.468]]}, "structure_after_r2SCAN": {"cell_angstrom": [10.5, 10.5, 29.0], "elements": "Si Si Si O O Si O Si O O O O O Si O Si O Si O O O Si O O Si O O O O O Si Si Si O Si Si O Si O O O O Si O Si O O O O O Si Si O O O Si Si O O O Si O O Si O O O O O O O O Hf O O O Hf O O O O O O O O O O O Hf Hf O O O O Hf O Hf Hf Hf Hf Hf O O O O Hf O Hf O Hf Hf O O O O Hf O O Hf O Hf Hf Hf O O Hf Hf O Hf Hf O O O O Hf O O O O O O O O O O La O O O O O O O O O O La Gd La O Gd Gd La Gd", "tags": "10000010011110101010001000001111110011000001101000111111111011110110100012221221221222211111122111212121121212221121112221122111221221211122122111111111111111111111", "positions_angstrom": [[5.537, 5.649, 12.515], [4.351, 6.326, 8.624], [2.448, 8.462, 7.776], [2.838, 4.144, 5.936], [7.627, 9.33, 5.078], [5.653, 1.527, 7.525], [5.206, 0.679, 8.827], [7.677, 0.293, 5.772], [6.146, 0.677, 6.206], [2.931, 2.62, 12.247], [8.623, 7.503, 11.988], [3.723, 6.551, 10.102], [5.397, 7.159, 11.911], [7.079, 5.138, 5.878], [4.532, 0.533, 12.794], [1.261, 4.443, 6.185], [2.327, 4.129, 10.164], [0.442, 7.311, 6.126], [4.512, 9.053, 10.399], [1.574, 8.473, 6.392], [0.241, 3.421, 5.384], [9.214, 2.897, 5.7], [9.575, 5.213, 11.907], [8.537, 1.519, 5.041], [8.112, 7.9, 5.708], [5.745, 7.101, 8.466], [7.882, 7.853, 7.329], [10.353, 6.924, 7.577], [0.337, 1.302, 11.324], [8.498, 2.437, 11.78], [0.179, 7.416, 9.067], [9.072, 8.874, 11.219], [8.294, 6.018, 11.362], [0.563, 6.046, 9.882], [7.291, 6.694, 8.318], [4.309, 4.074, 6.614], [2.867, 7.899, 12.298], [6.254, 10.009, 16.198], [3.362, 9.729, 8.124], [4.557, 2.524, 6.926], [8.149, 4.062, 5.316], [8.451, 0.153, 7.19], [8.473, 1.536, 8.058], [9.558, 8.333, 9.759], [4.038, 10.293, 9.48], [7.405, 5.312, 7.47], [1.474, 8.37, 9.068], [3.285, 7.091, 7.69], [7.002, 2.208, 8.128], [9.685, 7.836, 5.274], [4.045, 7.722, 11.211], [9.617, 2.168, 10.678], [7.93, 6.277, 9.772], [2.179, 5.09, 12.659], [9.959, 0.665, 13.774], [0.385, 0.252, 12.544], [3.204, 1.051, 12.056], [9.087, 1.225, 9.479], [8.011, 10.005, 11.332], [4.376, 4.826, 8.049], [2.998, 4.128, 11.659], [7.066, 5.236, 12.109], [4.572, 4.571, 11.749], [0.916, 4.467, 9.427], [0.984, 4.418, 7.805], [3.142, 0.718, 10.459], [2.001, 0.239, 12.898], [9.368, 2.627, 7.298], [6.165, 9.363, 14.697], [7.318, 6.586, 5.143], [1.026, 5.926, 5.548], [5.529, 4.662, 5.688], [8.52, 0.538, 18.48], [3.133, 5.77, 21.93], [5.62, 0.524, 23.689], [3.133, 9.27, 21.932], [5.572, 2.475, 19.691], [5.663, 5.77, 21.733], [0.416, 5.766, 21.754], [4.397, 4.06, 20.12], [5.619, 4.021, 23.687], [2.821, 0.516, 23.75], [1.676, 6.969, 18.836], [8.06, 7.518, 23.753], [0.375, 4.017, 23.71], [5.62, 7.526, 23.683], [8.39, 2.263, 21.938], [4.877, 0.459, 16.259], [3.286, 7.405, 17.908], [-0.339, 5.659, 15.887], [4.566, 7.506, 19.988], [7.03, 6.782, 18.713], [0.838, 6.602, 14.539], [5.662, 9.277, 21.729], [1.672, 5.767, 23.333], [9.715, 2.253, 17.996], [0.441, 5.648, 19.615], [8.384, 3.842, 18.444], [9.507, 0.515, 22.233], [5.498, 9.241, 19.466], [6.913, 9.268, 23.317], [1.796, 5.266, 16.643], [0.417, 9.268, 21.752], [4.368, 2.4, 18.061], [4.866, 0.549, 19.988], [1.672, 2.266, 23.333], [5.285, 5.751, 14.083], [9.504, 4.015, 22.235], [9.637, 9.66, 17.732], [6.913, 5.768, 23.32], [1.672, 9.267, 23.334], [8.389, 9.266, 21.936], [9.636, 7.238, 20.013], [2.158, -0.066, 16.078], [5.664, 2.266, 21.73], [0.576, 2.211, 19.672], [6.908, 4.148, 19.773], [7.482, 9.543, 19.344], [6.912, 2.264, 23.319], [2.82, 7.517, 23.749], [4.251, 4.02, 22.214], [2.966, 3.992, 17.643], [5.642, 5.72, 19.644], [0.417, 2.261, 21.751], [3.135, 2.268, 21.934], [8.686, 7.997, 18.473], [3.126, 0.712, 17.679], [9.661, 3.955, 20.144], [4.25, 7.521, 22.211], [4.252, 0.52, 22.213], [1.978, 2.362, 17.034], [0.376, 7.519, 23.71], [8.059, 4.014, 23.751], [4.369, 5.708, 18.03], [9.506, 7.518, 22.235], [9.827, 5.212, 17.945], [9.585, 0.826, 20.133], [8.938, 7.22, 16.671], [0.376, 0.519, 23.71], [8.062, 0.514, 23.752], [7.512, 0.505, 16.431], [8.39, 5.767, 21.941], [2.819, 4.019, 23.748], [7.094, 2.063, 18.451], [4.084, 3.946, 15.904], [6.774, 6.55, 15.975], [3.759, 9.317, 18.288], [6.932, 2.525, 14.235], [1.94, 0.912, 19.248], [10.283, 3.472, 9.961], [3.529, 7.502, 15.909], [7.222, 4.355, 16.897], [0.006, 9.217, 12.023], [10.18, 3.69, 15.223], [1.655, 3.981, 19.313], [8.496, 5.707, 14.695], [3.58, 9.438, 14.571], [8.628, 3.811, 13.611], [6.973, 0.622, 13.024], [6.144, 8.817, 17.306], [5.912, 2.686, 16.182], [3.027, 5.568, 14.816], [0.224, 1.409, 15.913], [0.721, 6.787, 12.46]]}, "run_times": ["melt and quench of 2 cells with the learned potential PET-MAD, 64 runs (164 atoms): 2,233 to 5,214 s each on 4 vCPUs (AMD EPYC, Intel Xeon).", "r²SCAN relaxation in VASP, 128 runs (164 atoms): 1,324 to 6,794 s each on 16 vCPUs (AMD EPYC, Intel Xeon).", "HSE06 single point in VASP, 4 runs (164 atoms): 1,535 to 2,508 s each on 16 vCPUs (AMD EPYC)."]}